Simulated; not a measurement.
{"formula": "LaPo2", "space_group": "P4/nmm", "property": "band gap", "method": {"name": "HSE06, without phonons or spin–orbit coupling", "program": "dft", "known_error": "In our tests HSE06 closed several narrow gaps, of up to 0.3 eV, and an optical one of 0.75 eV. A zero can also be false where the real crystal has a lower symmetry."}, "notes": ["The calculation keeps the crystal's symmetry, so it could miss a gap that needs orbitals or charges to order, or atoms to pair.", "The remaining notes are on the crystal's structure and ground state.", "Rough estimates, from structures that learned potentials relaxed, put some other structures of this formula higher, and DFT didn't calculate them.", "Nearly all the compounds of Po from which the hull is built are copies of like elements' compounds, so a missing competing phase is likelier than usual."], "values": {"band_gap_eV": 0.0, "band_gap_with_spin_orbit_eV": null}, "structure": {"origin_choice": 2, "cell": {"a": 4.683, "c": 9.472}, "sites": [["La", "2c", 0.25, 0.25, 0.274], ["Po", "2a", 0.75, 0.25, 0], ["Po", "2c", 0.25, 0.25, 0.6329]], "relaxed_in": "r²SCAN+rVV10", "starting_structure": "a guess, made by putting other elements into another crystal's structure, with its cell estimated from like compounds, by learned potentials and a fit to DFT's volumes"}, "ground_state": {"method": "r²SCAN+rVV10", "program": "dft", "energy_above_hull_meV_per_atom": 0, "band_gap_eV": 0.0, "band_gap_with_spin_orbit_eV": 0.0, "magnetic_order": "none"}, "notes_on_the_results": {"notes": ["HSE06 with spin–orbit coupling wasn't run, since so plain a metal would have no gap with it either."]}, "run_times": {"this_property": ["HSE06 single point with band energies (6 atoms, 64 k-points, bands at 1 k-point): 23 s on 16 vCPUs (Intel Xeon)."]}}